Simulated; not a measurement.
{"formula": "Eu2PtSi3", "space_group": "P6/mmm", "property": "magnetic ground state among collinear orders", "method": {"name": "r²SCAN", "program": "dft", "known_error": "On compounds whose moments are Eu's in our tests, it told rightly whether a magnet has a net moment or is an antiferromagnet in 40 of 65, gave a net moment to 25 of the 51 antiferromagnets, and gave moments to all 6 that have no magnetic order. Its competing phases and elements may have used any of our builds. Put on one zero, their energies agreed within 0.13 meV per atom in nine of ten, but about one magnetic run in fifty ended in another state."}, "notes": ["The moments are spins alone, and a site's is that within a sphere whose radius is about 0.4 of its atom's shortest bond.", "A label such as Eu1 counts that element's sites, in the structure's order.", "The values with spin–orbit coupling rest on a further run, with no atom moved and the spins started along c. All the others leave it out.", "The polarisation is averaged over about 0.1 eV.", "Eu's filled 4f levels lie too high, and can add states of one spin at the Fermi level, so the polarisation may be far too large.", "r²SCAN puts Eu's filled 4f levels too high, which narrows the gap of a compound of divalent Eu or closes it, and its volume can be 5% too small. It also binds trivalent Eu too weakly, by about 0.6 eV for each Eu atom beyond its usual error, in our test against measurement.", "r²SCAN can choose the wrong magnetic order in a metal."], "caution": "Some of these results are doubtful; see the notes after them.", "structure": {"cell": {"a": 8.231, "c": 4.364}, "sites": [["Eu", "1a", 0, 0, 0], ["Eu", "3f", 0.5, 0, 0], ["Pt", "2d", "1/3", "2/3", 0.5], ["Si", "6m", 0.1659, 0.3318, 0.5]], "relaxed_in": "r²SCAN", "starting_structure": "a guess, made by putting other elements into another crystal's structure, and relaxing or resizing it with learned potentials"}, "values": {"magnetic_order": "ferrimagnetic", "kind_of_order_is_decided_in_this_method": true, "net_moment_μB_per_formula_unit": 6.92, "magnetisation_T": 0.63, "site_moments_μB": {"Eu1": -6.74, "Eu2": 6.74, "Pt": -0.04}, "spin_polarisation_at_fermi_level_percent": 60, "with_spin_orbit": {"sizes_of_spin_moments_μB": {"Eu": 6.69}, "net_spin_moment_μB_per_formula_unit": 6.9}, "without_it_on_the_same_k_points": {"sizes_of_spin_moments_μB": {"Eu": 6.74}, "net_spin_moment_μB_per_formula_unit": 6.94}, "list_of_orders": [{"order": "the ground state's order (spins opposed in all of the Eu1–Eu2 pairs at 4.11 Å and none of the Eu1–Eu1 pairs at 4.37 Å)", "energy_meV_per_magnetic_atom": -13.2}, {"order": "parallel spins", "energy_meV_per_magnetic_atom": 0}, {"order": "spins opposed in 2/3 of the Eu1–Eu2 pairs at 4.11 Å and none of the Eu1–Eu1 pairs at 4.37 Å", "energy_meV_per_magnetic_atom": 1.9}]}, "ground_state": {"method": "r²SCAN", "program": "dft", "energy_above_hull_meV_per_atom": 0}, "notes_on_the_results": {"notes": ["By their coarse meshes of k-points, the list's energies can be several meV off.", "Spins are opposed in all of the Eu1–Eu2 pairs at 4.12 Å and in none of the Eu2–Eu2 pairs at 4.12 Å.", "This is the lowest state found from nine collinear starts. The list's distances and energies, per Eu, are from rougher runs with fewer k-points, on the structure relaxed from parallel spins. With the two compared states relaxed and with the full k-points, this state lies 13.3 meV per Eu below parallel spins. The list leaves out further states, from +2.1 up.", "Spin–orbit coupling takes the ground state's density of states at the Fermi level from 0.81 to 1.10 per eV per atom. So large a change may come from a sharp peak, and is then unreliable."]}}